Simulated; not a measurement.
{"step": "CF3CHO* → CF3CO* + H*", "face": "Rh(111)", "about": "Part of a network of reactions for the thermal atomic layer deposition of Rh on itself. The slab was cut from the crystal at rev-vdW-DF2's lattice (a = 3.811 Å), and is 6.6 Å thick, with its lowest 50% of atoms held. In rev-vdW-DF2's tests of this slab with Cl, CO and an adatom, a finer k-mesh than the energies' moved an energy of adsorption by up to 0.01 eV (0.6%), a wider cell (where the site was the same) by 0.04 eV (2.1%), and more held layers by 0.06 eV (3.0%), where the percentages are of those energies' mean size. The clean slab has no moment in rev-vdW-DF2, but r²SCAN+rVV10 has a magnetic state that is 3 meV an atom lower, which isn't used.", "method": "Plane-wave PAW DFT in our DFT code. rev-vdW-DF2 made the structures and vibrations, from starts that learned potentials proposed, and r²SCAN+rVV10, optB88-vdW and RPBE are single points on those structures. optB88-vdW is close kin to rev-vdW-DF2, so their agreement shows little, and RPBE has no dispersion, so it binds large fragments too weakly. A star marks what is adsorbed. Each fragment is alone in its cell on a clean face, where a film that grows is crowded and rough. Energies are electronic, with no zero-point energy unless they say so. The slab is Rh64, with its lowest 32 atoms held, in a cell of 1.01 nm² by 25 Å, with a dipole correction. Its k-mesh is 2×2 shifted for structures and 3×3 shifted for energies, which are extrapolated from a Gaussian smearing of 0.2 eV. Each energy had a search for lower electronic states. rev-vdW-DF2's also tested for a magnet, and the other methods have spin only where it found one. Wavenumbers are with the slab held still, so by the reduced mass the stretch of a bond to one of its atoms is too low, by up to about half where that atom is much the lighter. Reactants and products are each at their lowest found, and apart, from runs that aren't among those timed here. Free molecules and solids were relaxed in rev-vdW-DF2 too, in cells and meshes of their own, and each method has one cutoff for them and the slab. Atoms count as bonded within 1.22 times the sum of their covalent radii plus 0.1 Å, and hollows of different stacking aren't told apart.", "search": "The learned potential PET-MAD began 18 scans and 40 guesses with the bonds half made, and refined the lowest, which it also tried at 24 other places. Another learned potential climbed from 32 copies of the lowest tops. DFT tried 3 of the lowest paths, and a lower one may exist. Moves between sites and conformers are taken to be faster than the step. One calculator jumped between all these structures, which is the likely cause of any warning on its trajectory's energy.", "known_errors": ["Against 15 barriers of small molecules on Ru, Rh, Ir and NiAl, derived from measurements (three are those of functionals that match molecular beams, one of them RPBE), the mean absolute error was 0.41 eV (46% of the mean size) in rev-vdW-DF2, 0.50 (55%) in r²SCAN+rVV10, 0.35 (39%) in optB88-vdW and 0.16 (18%) in RPBE. On average rev-vdW-DF2 put the 7 from the gas 0.56 eV (77%) too low, the 5 splittings on the surface 0.29 eV (31%) too low and the 3 recombinations 0.28 eV (22%) too high. In rev-vdW-DF2, 29 differences between them of over 0.2 eV (0.87 on average) were 58% off, and 86% had the right sign. So rev-vdW-DF2 missed our pass mark (0.2 eV and 25%, with differences under 50% off and 85% right in sign). RPBE met it. Trends between faces are barely tested. No measured case had a halogen, a precursor or a large ligand, or was on Mo or a silicide.", "A random 162 steps were searched again on PET-MAD alone, about three times as hard and from another seed. In rev-vdW-DF2 its top was over 0.1 eV lower (about 14% of a typical barrier) in 24, and that much higher in 11. Only 10 of the lower ones were converged saddles that lead to the products, and those were at most 0.5 eV lower.", "As a test of the program alone, VASP made r²SCAN+rVV10 single points on the same structures for 1099 steps of smaller fragments without spin. Its barriers differed from our DFT code's by a mean 0.004 eV (0.6% of their mean size), and by at most 0.03."], "outcome": "The top is a saddle that was converged on DFT's forces, with a negative curvature along its mode. DFT relaxations from its two sides gave the structures before and after it. Those could stop at 0.05 eV/Å, so either may be a shelf and no true minimum.", "top_above_the_reactants_eV": {"rev-vdW-DF2": 0.25, "r²SCAN+rVV10": 0.25, "optB88-vdW": 0.33, "RPBE": 0.24, "range": "0.09 eV, 34% of their mean size (0.08 eV without RPBE)"}, "top_above_the_free_molecule_eV": {"rev-vdW-DF2": -0.99, "r²SCAN+rVV10": -1.38, "optB88-vdW": -0.95, "RPBE": 0.08, "range": "1.46 eV, 172% of their mean size (0.43 eV without RPBE)", "signs": "differ, but only by RPBE's"}, "reaction_energy_eV": {"rev-vdW-DF2": -0.45, "r²SCAN+rVV10": -0.49, "optB88-vdW": -0.36, "RPBE": -0.43, "range": "0.13 eV, 30% of their mean size (0.13 eV without RPBE)", "signs": "agree"}, "rates": {"about": "By transition-state theory, at kT/h over the highest in free energy of the top and the two sides, with no tunnelling, diffusion or count of equivalent paths. Where two fragments meet, a constant is per site, and is to be multiplied by both coverages. The adsorbate's atoms vibrate harmonically on a rigid slab, with imaginary modes and those under 50 cm⁻¹ raised to that, which understates the entropy of what is loosely bound.", "°C": [200, 300, 400], "forward": {"rev-vdW-DF2_zero_point_change_to_the_top_eV": -0.13, "rev-vdW-DF2_prefactor_over_the_top_at_300_°C_per_s": "3.9e+12", "log10_rate_constant_per_s": {"rev-vdW-DF2": [11.2, 11.5, 11.7], "r²SCAN+rVV10": [11.3, 11.5, 11.7], "optB88-vdW": [10.4, 10.8, 11.1], "RPBE": [11.4, 11.7, 11.8], "range": [1.0, 0.9, 0.7], "range_without_RPBE": [0.9, 0.7, 0.6]}}, "backward": {"rev-vdW-DF2_zero_point_change_to_the_top_eV": 0.02, "rev-vdW-DF2_prefactor_over_the_top_at_300_°C_per_s": "3.7e+12", "log10_rate_constant_per_s": {"rev-vdW-DF2": [4.9, 6.2, 7.2], "r²SCAN+rVV10": [4.5, 5.9, 6.9], "optB88-vdW": [5.0, 6.3, 7.3], "RPBE": [5.2, 6.5, 7.4], "range": [0.7, 0.6, 0.5], "range_without_RPBE": [0.5, 0.4, 0.4]}}, "from_the_gas": {"about": "Of an ideal gas that is trapped at every collision, and then either leaves or takes this step, on 15 sites a nm².", "collisions_per_site_and_s_at_10_Pa": [8200.0, 7400.0, 6800.0], "log10_chance_per_collision": {"rev-vdW-DF2": [0.0, 0.0, 0.0], "r²SCAN+rVV10": [0.0, 0.0, 0.0], "optB88-vdW": [0.0, 0.0, 0.0], "RPBE": [-5.8, -5.7, -5.5], "range": [5.8, 5.7, 5.5], "range_without_RPBE": [0.0, 0.0, 0.0]}}}, "in_rev-vdW-DF2": {"apart": {"CF3CHO*": "O to 2 Rh; C to 1 Rh", "H*": "H to 3 Rh", "CF3CO*": "O to 1 Rh; C to 2 Rh"}, "along_the_path": {"before": {"eV_against_the_top_on_the_structures_mesh": -0.01, "parting_C2–H3_Å": 1.23, "bonded": "O to 1 Rh; C to 2 Rh; H to 1 Rh"}, "top": {"eV_against_the_top_on_the_structures_mesh": 0.0, "parting_C2–H3_Å": 1.38, "bonded": "O to 1 Rh; C to 2 Rh; H to 1 Rh"}, "after": {"eV_against_the_top_on_the_structures_mesh": -0.77, "parting_C2–H3_Å": 3.02, "bonded": "O to 1 Rh; C to 2 Rh; H to 3 Rh"}}, "at_the_top": {"bonds_to_the_slab_Å": {"O1–Rh(s)": [2.05], "C2–Rh(s)": [2.13, 2.23], "H3–Rh(s)": [1.67]}, "own_bonds_Å": {"O1–C2": 1.32, "C2–H3": 1.38, "C2–C4": 1.55, "C4–F5": 1.35, "C4–F6": 1.36, "C4–F7": 1.35}, "bader_charge_e": -0.53, "bader_charges_e": {"O1": -0.96, "C2": 0.53, "H3": 0.0, "C4": 1.77, "F5": -0.63, "F6": -0.64, "F7": -0.61}, "work_function_eV": {"clean": 5.43, "with_it": 5.72}, "d_band_centre_of_the_bonded_atoms_when_clean_eV": -1.77, "largest_move_of_a_slab_atom_Å": 0.1, "wavenumbers_cm-1": "125i 47 69 96 164 172 216 339 378 463 489 539 607 722 790 860 1082 1100 1146 1197 1759", "structure_Å": "O1 0.00 0.00 1.98; C2 -0.07 -1.30 1.76; H3 -1.40 -1.68 1.76; C4 0.30 -2.12 3.01; F5 1.59 -1.94 3.34; F6 0.10 -3.45 2.82; F7 -0.45 -1.76 4.07; Rh(s) -0.13 0.67 0.06; Rh(s) -1.49 -1.72 0.09; Rh(s) 1.19 -1.72 0.10"}}, "notes": ["No barrier was sought between the gas and its adsorbed state."], "run_times": ["a search for a fragment's poses with the learned potential PET-MAD (71 atoms): 492 s on 16 vCPUs (AMD EPYC).", "a search for a step's saddles with the learned potential PET-MAD (71 atoms): 844 s on 16 vCPUs (Intel Xeon).", "rev-vdW-DF2 search for a saddle and its ends in our DFT code, with the learned potential PET-MAD choosing the steps (71 atoms): 705 s on 16 vCPUs (AMD EPYC).", "rev-vdW-DF2 relaxation of a slab in our DFT code (64 atoms): 27 s on 16 vCPUs (AMD EPYC).", "rev-vdW-DF2 single point on a slab in our DFT code, with a search for lower electronic states, 3 runs (64 to 71 atoms): 18 to 355 s each on 16 vCPUs (AMD EPYC).", "r²SCAN+rVV10 single point on a slab in our DFT code, with a search for lower electronic states, 2 runs (64 to 71 atoms): 101 to 245 s each on 16 vCPUs (AMD EPYC, Intel Xeon).", "optB88-vdW single point on a slab in our DFT code, with a search for lower electronic states, 2 runs (64 to 71 atoms): 40 to 59 s each on 16 vCPUs (AMD EPYC).", "RPBE single point on a slab in our DFT code, with a search for lower electronic states, 2 runs (64 to 71 atoms): 29 to 159 s each on 16 vCPUs (AMD EPYC, Intel Xeon).", "searches for saddles and their ends with a learned potential, and not DFT (71 atoms): 20 s on one shared H100.", "rev-vdW-DF2 force constants of an adsorbate by finite differences in our DFT code, 2 runs (71 atoms): 327 to 1,243 s each on 16 vCPUs (AMD EPYC, Intel Xeon)."]}